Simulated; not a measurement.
{"formula": "Cs2ThU3O12", "space_group": "R-3m", "property": "band gap", "method": {"name": "HSE06, without phonons or spin–orbit coupling, but for the values that name the coupling", "program": "dft", "known_error": "In our three tests on gaps that end in an empty f level, HSE06 without spin–orbit coupling lay 0 to 1.1 eV above the measured optical gap."}, "notes": ["The change that spin–orbit coupling makes to the gap is from HSE06 made self-consistent with it.", "Coordinates of k are in the reciprocal axes of the conventional cell."], "values": {"band_gap_eV": 3.83, "gap_type": "direct", "valence_top_at": "zone-boundary point k = (0, 0, 1.5)", "conduction_bottom_at": "zone-boundary point k = (0, 0, 1.5)", "least_direct_gap_eV": 3.83, "band_gap_with_spin_orbit_eV": 3.39, "least_direct_gap_with_spin_orbit_eV": 3.39}, "structure": {"cell": {"a": 8.032, "c": 19.448}, "sites": [["Cs", "6c", 0, 0, 0.3817], ["Th", "3a", 0, 0, 0], ["U", "9d", 0.5, 0, 0.5], ["O", "18h", 0.1262, 0.8738, 0.1815], ["O", "18h", 0.1383, 0.8617, 0.9345]], "relaxed_in": "r²SCAN", "starting_structure": "a calculated one from the Alexandria database"}, "ground_state": {"method": "r²SCAN", "program": "dft", "energy_above_hull_meV_per_atom": 30, "band_gap_eV": 2.26, "band_gap_with_spin_orbit_eV": 1.88, "magnetic_order": "none"}, "run_times": {"this_property": ["HSE06 single point with band energies, 2 runs (18 atoms): 54 s (16 k-points, bands at 1 k-point) and 2.0 min (3×3×3 k-mesh, bands at 6 k-points) on 16 vCPUs.", "HSE06+SOC single point with band energies (18 atoms, 16 k-points, bands at 1 k-point): 4.0 min on 32 vCPUs (Intel Xeon).", "Together these used 2.9 vCPU-hours."]}}